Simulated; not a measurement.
{"formula": "EuZnGeS4", "space_group": "Fddd", "property": "a calculation that gave no result", "of": "relaxed structure and ground state", "method": {"name": "PBE", "program": "VASP 6.6.1", "in_general": "The crystal is relaxed with density functional theory in VASP, a plane-wave PAW code, using PBE, a GGA functional, with spin. DFT starts from a learned potential's guess (PET-MAD or PET-OMat) where that lies near the starting structure, and from the starting structure too where the guess goes far. A few collinear magnetic orders are tried wherever a moment survives, and the relaxation keeps the starting symmetry unless such an order lowers it. All this is at 0 K, for perfectly ordered crystals, without zero-point energy, spin–orbit coupling, a Hubbard U or long-range dispersion forces. VASP gives the energies, forces and stresses, and our own optimiser moves the atoms and the cell, with the stress corrected for the finite cutoff.", "caveats": ["Its measured Zn–S and Ge–S bonds are about equally long, so Zn and Ge are probably mixed in the real crystal. Here they are ordered."]}, "notes": ["Its times may leave out other runs that it had begun."], "structure": {"relaxed_in": null, "starting_structure": "a measured one from the Crystallography Open Database", "before_relaxation": {"space_group": "Fddd", "origin_choice": 2, "cell": {"a": 12.234, "b": 20.398, "c": 20.682}, "sites": [["Eu", "8a", 0.125, 0.125, 0.125], ["Eu", "8b", 0.125, 0.125, 0.625], ["Eu", "16g", 0.125, 0.125, 0.3732], ["Zn", "32h", 0.0862, 0.3041, 0.2498], ["Ge", "32h", 0.1241, 0.2625, 0.7505], ["S", "32h", 0.0007, 0, 0.9167], ["S", "32h", 0.0013, 0.2503, 0.667], ["S", "32h", 0.0044, 0.345, 0.4991], ["S", "32h", 0.0149, 0.0794, 0.7512]]}}, "notes_on_the_results": {"notes": ["It was stopped before it finished."]}, "run_times": {"this_calculation": ["The learned potential PET-OMat, first guess at the structure, which DFT may not use (56 atoms): 8 s on 4 vCPUs (Intel Xeon).", "VASP, PBE single point, 13 runs (56 atoms, spin-polarised): from 55 min (4 k-points, light settings) to 6.4 h (45 k-points) on 32 vCPUs, summing to 53 h.", "The learned potential PET-OMat, finite-difference Hessian to precondition DFT's relaxation, 5 runs (56 atoms): 13 to 22 s each on 4 vCPUs, summing to 93 s.", "VASP, PBE relaxation, 2 runs (56 atoms, 16 k-points, spin-polarised, 6 steps): 5.5 to 5.8 h each on 32 vCPUs (AMD EPYC).", "VASP, PBE relaxation, unfinished, 3 runs (56 atoms, spin-polarised): from 5.0 h to 10 h (both of those: 16 k-points) on 32 vCPUs, summing to 25 h.", "VASP, PBE single point with band energies, unfinished (56 atoms, 45 k-points, spin-polarised): 10 h on 32 vCPUs (AMD EPYC).", "Together these used 3167 vCPU-hours."]}}